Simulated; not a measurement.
{"formula": "Ag2In2SiS6", "space_group": "Cc", "property": "spin–orbit splittings at the band edges", "method": {"name": "r²SCAN with spin–orbit coupling", "program": "dft", "known_error": "In our tests on 11 semiconductors with no atom heavier than tellurium, r²SCAN's split-off energies were typically 5% under the measured ones (in Carrier and Wei, arXiv:cond-mat/0403409), while its gaps are usually too narrow, and its spin splittings have had only one test against measurement (Sakano et al., arXiv:1205.3005)."}, "notes": ["The bands, and so the gap, were made self-consistent with spin–orbit coupling, with no atom moved.", "The remaining notes are on the crystal's structure and ground state.", "r²SCAN puts Cu's and Ag's filled d levels too high, so such a compound's gap is typically 0.6 to 1.1 eV too narrow, and can close."], "structure": {"cell": {"a": 12.247, "b": 7.209, "c": 12.225, "beta": 109.39}, "sites": [["Ag", "4a", 0, 0.0871, 0], ["Ag", "4a", 0.1998, 0.2908, 0.6515], ["In", "4a", 0.019, 0.4055, 0.3023], ["In", "4a", 0.3388, 0.0616, 0.0001], ["Si", "4a", 0.2722, 0.2327, 0.2445], ["S", "4a", 0.0087, 0.2633, 0.4838], ["S", "4a", 0.2021, 0.2564, 0.0613], ["S", "4a", 0.2011, 0.003, 0.7994], ["S", "4a", 0.2231, 0.474, 0.3183], ["S", "4a", 0.393, 0.2293, 0.6156], ["S", "4a", 0.4551, 0.2401, 0.2957]], "relaxed_in": "r²SCAN", "starting_structure": "a calculated one from the Materials Project"}, "values": {"r²SCAN_gap_without_the_coupling_eV": 1.45, "r²SCAN_gap_with_the_coupling_eV": 1.44, "valence_top_at": "Γ", "conduction_bottom_at": "Γ", "valence_spin_splitting_meV": 0, "valence_spin_splitting_coefficient_α_eV_Å": "under 0.05", "conduction_spin_splitting_meV": 0, "conduction_spin_splitting_coefficient_α_eV_Å": "under 0.05"}, "measured": ["Measured: band gap 2.41 eV (monoclinic).", "Measured: optical gap 2.0 eV (single crystal, 300 K, at fixed absorption level 300 cm-1, optical transmission).", "Measured: optical gap 2.0 eV (single crystal, 300 K)."], "ground_state": {"method": "r²SCAN", "program": "dft", "energy_above_hull_meV_per_atom": 0, "magnetic_order": "none"}, "notes_on_the_results": {"notes": ["Without the coupling, neither edge is a threefold level that lies clear of the other bands, so no split-off energy is given.", "Spins at the valence edge: the band's two branches lie within 1 meV of each other. Near Γ they have no splitting that is linear in k, or one with a coefficient under 0.05 eV Å. The fit gives about 0.035, which is too small to be resolved here.", "Spins at the conduction edge: the band's two branches lie within 1 meV of each other. Near Γ they have no splitting that is linear in k, or one with a coefficient under 0.05 eV Å. The fit gives about 0.007, which is too small to be resolved here."]}, "run_times": {"this_property": ["r²SCAN+SOC single point with band energies (22 atoms, 24 k-points, with a search for the band edges over many further k-points): 1.9 min on 16 vCPUs (AMD EPYC)."]}}